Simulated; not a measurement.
{"formula": "La2FePd3As4", "space_group": "P-4m2", "property": "plasma frequency and Fermi velocity", "method": {"name": "r²SCAN", "program": "The DFT code and BoltzTraP2 26.3.1", "known_error": "In our tests on 28 metals, its plasma frequencies missed the measured ones by 13% in the median and were mostly too high, most of all in the magnets Fe and FeSn, at 1.7 and 2.6 times the measured."}, "notes": ["BoltzTraP2 interpolated the bands from 2310 irreducible k-points. The sums over the Fermi surface are at 300 K, without spin–orbit coupling. The plasma frequency is Drude's, unscreened. All electrons are taken to have one mean free path λ, which isn't calculated. Correlations that make electrons heavier are left out.", "These are the figures of the magnetic order that is given, and can change much with that order.", "The remaining notes are on the crystal's structure and ground state.", "r²SCAN puts the magnetic metals Cr, Fe and Co too low in energy beside many of their compounds, so one that has been made can seem unstable, most of all where that element is among its competing phases.", "r²SCAN can give a metal moments that are too large, or that the real one lacks, and can choose the wrong order."], "values": {"plasma_frequency_eV": 2.36, "rms_fermi_velocity_1e5_m_per_s": 2.83, "resistivity_times_mean_free_path_1e-16_ohm_m2": 29.8, "lowest_plasma_frequency_eV": 1.6, "highest_plasma_frequency_eV": 2.66, "resistivity_times_mean_free_path_along_best_axis_1e-16_ohm_m2": 25.9, "resistivity_times_mean_free_path_along_worst_axis_1e-16_ohm_m2": 42.9}, "structure": {"cell": {"a": 4.417, "c": 9.976}, "sites": [["La", "2g", 0, 0.5, 0.255], ["Fe", "1a", 0, 0, 0], ["Pd", "1b", 0.5, 0.5, 0], ["Pd", "2g", 0, 0.5, 0.621], ["As", "1c", 0.5, 0.5, 0.5], ["As", "1d", 0, 0, 0.5], ["As", "2g", 0, 0.5, 0.8731]], "relaxed_in": "r²SCAN", "starting_structure": "a calculated one from the Alexandria database"}, "ground_state": {"method": "r²SCAN", "program": "dft", "energy_above_hull_meV_per_atom": 47, "magnetic_order": "antiferromagnetic"}, "notes_on_the_results": {"notes": ["The plasma frequency is 2.66 eV in the ab plane and 1.60 along c, with a root mean square of 2.36. On their own k-mesh, these sums have 0.52 states per eV and atom at the Fermi level.", "The resistivity times λ is 25.9 × 10⁻¹⁶ Ω m² in the ab plane and 42.9 along c, with a harmonic mean of 29.8."]}, "run_times": {"this_property": ["r²SCAN single point with band energies, 18 runs (20 atoms, 243 k-points, spin-polarised): from 64 s (bands at 30 k-points) to 5.1 min (bands at 320 k-points) on 16 vCPUs (AMD EPYC), summing to 64 min.", "BoltzTraP2, band interpolation and Boltzmann transport, 6 runs (20 atoms): from 3 s (14 bands, 30 irreducible k-points) to 52 s (16 bands, 2,310 irreducible k-points) on 4 vCPUs (AMD EPYC), summing to 80 s.", "Together these used 17 vCPU-hours."]}}